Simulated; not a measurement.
{"formula": "BaSnO3", "space_group": "Pm-3m", "property": "relaxed structure and ground state", "method": {"name": "revPBE", "program": "dft", "in_general": "The crystal is relaxed with density functional theory in a plane-wave PAW code, using revPBE, a GGA functional, with spin. DFT starts from a learned potential's guess (PET-MAD or PET-OMat) where that lies near the starting structure, and from the starting structure too where the guess goes far. A few collinear magnetic orders are tried wherever a moment survives, and the relaxation keeps the starting symmetry unless such an order lowers it. All this is at 0 K, for perfectly ordered crystals, without zero-point energy, spin–orbit coupling, a Hubbard U or long-range dispersion forces."}, "structure": {"cell": {"a": 4.204}, "sites": [["Ba", "1a", 0, 0, 0], ["Sn", "1b", 0.5, 0.5, 0.5], ["O", "3c", 0, 0.5, 0.5]], "relaxed_in": "revPBE", "starting_structure": "a measured one from the Crystallography Open Database", "before_relaxation": {"space_group": "Pm-3m", "cell": {"a": 4.108}, "sites": [["Ba", "1a", 0, 0, 0], ["Sn", "1b", 0.5, 0.5, 0.5], ["O", "3c", 0, 0.5, 0.5]]}}, "values": {"volume_Å3_per_atom": 14.86, "density_g_per_cm3": 6.79, "formation_energy_eV_per_atom": -1.993, "band_gap_eV": 0.3, "least_direct_gap_eV": 0.8, "magnetic_order": "none"}, "measured": ["Measured at an unlisted temperature: a = 4.108 Å (Megaw, Proceedings of the Physical Society, London 58, 133, 1946; COD 1538370). Cells that old were often given in kX units, and so may be 0.2% too short. The relaxed volume is 7.2% larger."], "notes_on_the_results": {"notes": ["Relaxed BaSnO₃: space group Pm-3m, 5 atoms in the primitive cell, 14.86 Å³ per atom, 6.79 g/cm³", "Neighbours: Ba has 12 O at 2.97 Å [BaO₁₂ cuboctahedron]. Sn has 6 O at 2.10 Å [SnO₆ octahedron]. O has 2 Sn at 2.10 Å (180° apart) and 4 Ba at 2.97 Å. The shortest Ba–Sn distance is 3.64 Å.", "Formation energy: −1.993 eV per atom, from bcc Ba (space group Im-3m), grey Sn (space group Fd-3m) and O₂ molecules.", "Magnetism: no moments survive from a start with parallel spins.", "Band gap (revPBE): 0.30 eV, indirect, from R to Γ. The least direct gap is 0.80 eV, at Γ."]}, "run_times": {"this_calculation": ["revPBE single point, 4 runs (5 atoms): from 3 s (256 k-points, spin-polarised, light settings) to 10 s (128 k-points, spin-polarised) on 4 vCPUs (Intel Xeon), summing to 23 s.", "revPBE relaxation (5 atoms, 256 k-points, 5 steps): 17 s on 4 vCPUs (Intel Xeon).", "revPBE single point with band energies, 2 runs (5 atoms, 500 k-points): 4 s (bands at 4 k-points) and 8 s (bands at 79 k-points) on 4 vCPUs (Intel Xeon).", "Together these used 3.5 vCPU-minutes."]}}